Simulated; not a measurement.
{"formula": "MnHfTiO6", "space_group": "P4_2nm", "property": "effective masses", "method": {"name": "r²SCAN+U without spin–orbit coupling or phonons, as the bare bands' conductivity masses, averaged over each edge's carriers at 300 K", "program": "The DFT code and BoltzTraP2 26.3.1", "known_error": "We have no test on magnets, whose masses depend strongly on the functional and the U."}, "notes": ["A carrier's mass is the harmonic mean over directions.", "The distance to the next band is the least at one k-point, among the states within 0.1 eV of the edge.", "The masses are averaged over magnetic domains.", "The moments are held in their order, which a real crystal may have lost at 300 K. Another order, even of nearly the same energy, can halve or double a heavy mass.", "These masses can depend strongly on the U, and with the same U two codes differed by a quarter in one of our tests. Real carriers in such a crystal may hop as small polarons, which are left out.", "The remaining notes are on the crystal's structure and ground state.", "In our tests on oxides, the gap in r²SCAN with a U missed measured ones by 0.5 eV on average, and was about as often too wide as too narrow.", "r²SCAN+U can choose the wrong magnetic order, or give one to a crystal that really has none."], "caution": "Some of these results are doubtful; see the notes after them.", "values": {"electron_mass_mₑ": 1.6, "electron_masses_by_direction_mₑ": {"in the ab plane": 1.8, "along c": 1.4}, "electron_density_of_states_mass_mₑ": 1.5, "effective_density_of_conduction_states_at_300_K_per_cm3": 4.4e+19, "distance_to_the_next_conduction_band_of_its_spin_eV": 0.25, "hole_mass_mₑ": 2.0, "hole_masses_by_direction_mₑ": {"in the ab plane": 1.9, "along c": 2.2}, "hole_density_of_states_mass_mₑ": 2.0, "effective_density_of_valence_states_at_300_K_per_cm3": 7.2e+19, "distance_to_the_next_valence_band_of_its_spin_eV": 0.28}, "structure": {"cell": {"a": 4.616, "c": 9.071}, "sites": [["Mn", "2a", 0, 0, 0], ["Hf", "2a", 0, 0, 0.3322], ["Ti", "2a", 0, 0, 0.666], ["O", "4c", 0.1836, 0.1836, 0.8376], ["O", "4c", 0.1976, 0.1976, 0.1558], ["O", "4c", 0.2052, 0.2052, 0.5078]], "relaxed_in": "r²SCAN+U (U = 1.7 eV on Mn and 1.4 eV on Ti)", "starting_structure": "a calculated one from the Alexandria database"}, "ground_state": {"method": "r²SCAN+U", "program": "dft", "energy_above_hull_meV_per_atom": 58, "magnetic_order": "antiferromagnetic"}, "notes_on_the_results": {"notes": ["The gap of these bands, 1.41 eV, is well under HSE06's, 2.48, but HSE06 can overstate the gaps of such compounds, so either may be the nearer.", "The magnetic cell is twice as large as the crystal's primitive cell. That folds the bands, so the next band can be the same one, brought from another wavevector."]}, "run_times": {"this_property": ["r²SCAN+U single point with band energies, 6 runs (36 atoms, 96 k-points, spin-polarised): from 85 s (bands at 53 k-points) to 6.7 min (bands at 320 k-points) on 16 vCPUs (AMD EPYC), summing to 23 min.", "BoltzTraP2, band interpolation and Boltzmann transport (36 atoms, 12 bands, 547 irreducible k-points): 22 s on 4 vCPUs (AMD EPYC).", "Together these used 6.2 vCPU-hours."]}}